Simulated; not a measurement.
{"material": "A free film of monoclinic (P2₁/c) Hf0.5Zr0.5O2 with (110) faces, 6 layers of cations thick, at its crystal's own lattice, bare", "series": ["A free film of monoclinic (P2₁/c) Hf0.5Zr0.5O2 with (110) faces, at its crystal's own lattice, bare. What changes is the thickness.", "A free film of a compound in the phase monoclinic (P2₁/c) with (110) faces, 6 layers of cations thick, at its crystal's own lattice, bare. What changes is the compound.", "A free film of Hf0.5Zr0.5O2 with faces that come from the fluorite cube's {110}, 6 layers of cations thick, at its crystal's own lattice, bare. What changes is the phase and its face."], "method": "Plane-wave PAW DFT in VASP 6.6.1, with static nuclei and a 600 eV cutoff, on a neutral periodic film of Zr6Hf6O24 with 14 Å of vacuum and a dipole correction. It was cut from the crystal's r²SCAN+rVV10 structure (indexed on a cell of 5.109, 5.208 and 5.269 Å at 90.0°, 99.2° and 90.0°), with a face of 5.269 × 7.295 Å at 96.4°. Hf and Zr fill alternate planes, which cross the film. Energies are on a 2×1 k-mesh that is shifted off Γ. Levels are on a 2×2 one with Γ, which can miss a band's edge, and so are HSE06's energies, as differences from r²SCAN+rVV10's. One-shot HSE06 is HSE06's energy and levels on r²SCAN+rVV10's orbitals, without self-consistency. There is no vibrational energy, substrate or electrode. The learned potential PET-MAD, with an electrostatic term of ours, relaxed 474 arrangements of a face on 1 cut between the layers of cations, with the inside held, and then 10 whole films. It also relaxed 1 start made from the forms that like films take at another thickness or strain, in a smaller cell or in a like compound, or from its own with Hf and Zr exchanged. With steps from PET-MAD, r²SCAN+rVV10 relaxed 1 structure. No larger cell was searched, and no other phase unless this film or a like one fell into it. Every atom was free, with no symmetry. The other functionals' values are single points on that structure and on its crystal's. By our own marks, a film keeps its phase if at most a twentieth of its middle layers' bonds break, as few are new, and as vectors they lie within 0.42 Å of the crystal's on average. A bond that moves by over 1.2 Å counts as broken.", "known_errors": ["r²SCAN+rVV10's bare surface energies, as means over Wulff shapes, against 17 measured on oxides, nearly all by calorimetry on powders: 28% off on average (our mark is 25%), and 7 are too large in size; the changes between them are 79% off (mark 50%), and 37 of 49 go the right way. This missed our marks. The measurements disagree too: monoclinic ZrO2 has 3.45 J/m² by its heat of solution (Radha et al., 2009), and 1.93 by that of adsorbing water (Drazin and Castro, 2015).", "r²SCAN+rVV10's shifts of the outer atoms, against 18 from diffraction on TiO2, Al2O3, MgO and ZnO: 64% off on average (our mark is 40%), and 12 are too large in size; 16 of 18 have the right sign. This missed our marks.", "The crystals' ionisation energies in HSE06, one-shot or self-consistent, against 9 from photoemission on oxides and GaN: 7% off on average (our mark is 10%), and 3 are too large in size; the changes between them are 71% off (mark 50%), and 24 of 27 go the right way. This missed our marks.", "A search with twice the effort, from another seed, found a lower form, by over 0.02 J/m², in 0 of 40 bare films that keep their phase. The largest gain was 0.00 J/m², or 0% of their mean surface energy.", "The records give the forms so found, but a film with no such start may have missed as much.", "In PBEsol, Quantum ESPRESSO's energies for each area differ from VASP's by 1.1% on average, in 82 of our bare films.", "On average over the 306 of our bare Hf0.5Zr0.5O2 films that had both, one-shot HSE06 differs from self-consistent HSE06 by 0.2% in the energy for each area, +0.05 eV (+0.6%) in the ionisation energy and +0.13 eV (+2.4%) in the gap."], "thickness_at_the_crystal's_density_nm": 1.09, "r²SCAN+rVV10_phase": "Of the 50 bonds that its middle has as cut, it has broken 0, and it has made 0 new. As vectors they lie 0.15 Å from the crystal's. The coordination there is 6.7. So it keeps its phase.", "energies": {"about": "The film's energy over that of its crystal, for the area of its two faces, so it's their mean.", "surface_energy_J_per_m2": {"r²SCAN+rVV10": 1.79, "r²SCAN": 1.564, "PBEsol": 1.44, "LDA": 1.631, "one-shot HSE06": 1.433, "HSE06": 1.429, "spread_as_percent_of_the_main_value": 20}, "the_compound's_usual_phase": "monoclinic (P2₁/c)", "the_film's_energy_over_that_phase's_crystal_meV_per_cation": {"r²SCAN+rVV10": 711.9, "r²SCAN": 621.8, "PBEsol": 572.1, "LDA": 648.2, "one-shot HSE06": 569.4, "HSE06": 567.8}, "its_own_crystal's_part_of_that_meV_per_cation": {"r²SCAN+rVV10": 0.4, "r²SCAN": 0.3, "PBEsol": 0.1, "LDA": 0.3, "one-shot HSE06": 0.1, "HSE06": 0.1}}, "r²SCAN+rVV10_stress": {"about": "The film's stress beyond its crystal's, as the mean of its two faces. It's positive where a face would shrink, and x is along the cell's first axis.", "surface_stress_N_per_m": {"xx": -2.51, "yy": 1.76, "xy": 0.15}}, "levels_eV": {"the_top's_vacuum_over_the_bottom's": {"r²SCAN+rVV10": -0.01, "r²SCAN": -0.02, "PBEsol": -0.01, "LDA": 0.0, "HSE06": 0.0}, "about_the_edges": "Against the vacuum beside each face. The film's own edges are its last filled and first empty levels, wherever in the film they lie. The crystal's edges are those of the bulk, placed by the mean potential at the middle layers' cations, so they leave out surface states and confinement.", "the_film's_own_edges": {"r²SCAN+rVV10": {"top": {"ionisation_energy": 5.99, "electron_affinity": 1.82}, "bottom": {"ionisation_energy": 6.01, "electron_affinity": 1.83}, "gap": 4.18}, "one-shot HSE06": {"top": {"ionisation_energy": 6.74, "electron_affinity": 1.46}, "bottom": {"ionisation_energy": 6.76, "electron_affinity": 1.48}, "gap": 5.28}, "HSE06": {"top": {"ionisation_energy": 6.68, "electron_affinity": 1.56}, "bottom": {"ionisation_energy": 6.68, "electron_affinity": 1.56}, "gap": 5.12}}, "the_crystal's_edges": {"r²SCAN+rVV10": {"top": {"ionisation_energy": 6.11, "electron_affinity": 1.79}, "bottom": {"ionisation_energy": 6.12, "electron_affinity": 1.8}, "gap": 4.32}, "one-shot HSE06": {"top": {"ionisation_energy": 6.84, "electron_affinity": 1.34}, "bottom": {"ionisation_energy": 6.85, "electron_affinity": 1.35}, "gap": 5.5}, "HSE06": {"top": {"ionisation_energy": 6.77, "electron_affinity": 1.36}, "bottom": {"ionisation_energy": 6.78, "electron_affinity": 1.37}, "gap": 5.41}}}, "r²SCAN+rVV10_structure": {"about": "Coordinations are Hoppe's effective ones, with their weighted bond lengths. An anion's charge is Bader's, with its hydrogens'. A face's anions are those down to 1.2 Å under its outer layer of cations.", "space_group_within_0.05_A": "P1", "its_cut_leaves_two_like_faces": true, "the_crystal": {"coordination": 6.7, "bond_A": 2.134, "bader_charge_e": 2.66, "anions": ["4 O on 3 cations at 2.09 Å, -1.31 e", "4 O on 4 cations at 2.20 Å, -1.36 e"]}, "layers_of_cations_from_the_top": {"coordination": [5.3, 6.5, 6.7, 6.7, 6.5, 5.3], "bond_A": [2.072, 2.129, 2.124, 2.124, 2.128, 2.07], "bader_charge_e": [2.58, 2.64, 2.66, 2.66, 2.64, 2.59]}, "spacings_between_them_A": [1.253, 2.292, 1.38, 2.294, 1.245], "their_changes_from_the_crystal's_percent": [-17.1, 8.6, -8.7, 8.7, -17.7], "each_face's_anions_and_any_foreign_ones_inside": {"top": ["1 O on 2 cations at 1.99 Å, -1.24 e", "4 O on 3 cations at 2.11 Å, -1.31 e"], "bottom": ["1 O on 2 cations at 1.98 Å, -1.25 e", "4 O on 3 cations at 2.11 Å, -1.31 e"]}, "cell_A": [[5.269, 0.0, 0.0], [-0.817, 7.249, 0.0], [0.0, 0.0, 23.3]], "fractional_positions": {"O": "0.4484 0.0325 0.7005; 0.9730 0.0465 0.6981; 0.5741 0.4415 0.6953; 0.0966 0.5315 0.6862; 0.8418 0.7734 0.6356; 0.3556 0.8335 0.6135; 0.9757 0.2582 0.6105; 0.4705 0.2477 0.6057; 0.5546 0.5510 0.5483; 0.0579 0.5614 0.5454; 0.6885 0.9635 0.5419; 0.2015 0.0413 0.5179; 0.9228 0.2854 0.4815; 0.4346 0.3607 0.4586; 0.0602 0.7597 0.4539; 0.5638 0.7692 0.4509; 0.6468 0.0732 0.3940; 0.1433 0.0633 0.3891; 0.7671 0.4912 0.3863; 0.2788 0.5527 0.3632; 0.0309 0.7985 0.3143; 0.5526 0.8758 0.3052; 0.1418 0.2751 0.3016; 0.6696 0.2868 0.2995", "Hf": "0.1610 0.8162 0.6837; 0.6952 0.0227 0.6311; 0.2487 0.3212 0.5337; 0.7829 0.5330 0.4743; 0.3460 0.8324 0.3749; 0.8659 0.0492 0.3216", "Zr": "0.2526 0.2738 0.6796; 0.7724 0.4911 0.6246; 0.3346 0.7903 0.5252; 0.8700 0.0032 0.4662; 0.4213 0.3012 0.3687; 0.9554 0.5094 0.3150"}}, "run_times": ["a crystal's r²SCAN+rVV10 relaxation in VASP, with steps from PET-MAD, 6 runs (12 to 24 atoms): 246 to 776 s each on 16 vCPUs (AMD EPYC, Intel Xeon).", "a search of the faces with the learned potential PET-MAD, 2 runs (36 atoms): 214 to 635 s each on 16 vCPUs (AMD EPYC).", "a film's r²SCAN+rVV10 relaxation in VASP, with steps from PET-MAD (36 atoms): 446 s on 16 vCPUs (AMD EPYC).", "relaxations with the learned potential PET-MAD (36 atoms): 35 s on 8 vCPUs (Intel Xeon).", "a film's single points in VASP, in r²SCAN+rVV10, r²SCAN, PBEsol and the LDA, with Bader's charges by critic2 (36 atoms): 423 s on 16 vCPUs (AMD EPYC).", "a film's one-shot HSE06 single point in VASP, after one in r²SCAN+rVV10 (36 atoms): 527 s on 16 vCPUs (AMD EPYC).", "a film's HSE06 single point in VASP, after one in r²SCAN+rVV10 (36 atoms): 2,780 s on 32 vCPUs (AMD EPYC).", "a crystal's single points in VASP, in r²SCAN+rVV10, r²SCAN, PBEsol and the LDA, with Bader's charges by critic2 (12 atoms): 167 s on 8 vCPUs (AMD EPYC).", "a crystal's one-shot HSE06 single point in VASP, after one in r²SCAN+rVV10, 3 runs (12 atoms): 180 to 282 s each on 8 vCPUs (AMD EPYC).", "a crystal's HSE06 single point in VASP, after one in r²SCAN+rVV10, 3 runs (12 atoms): 856 to 929 s each on 32 vCPUs (AMD EPYC).", "a crystal's single points in VASP, in r²SCAN+rVV10, r²SCAN, PBEsol and the LDA, with Bader's charges by critic2, 2 runs (12 atoms): 261 to 322 s each on 16 vCPUs (AMD EPYC)."]}